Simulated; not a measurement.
{"title": "Diffusion of Zn through TiSi₂, by Si vacancies", "series": ["Guests in TiSi₂, on the Si site", "Zn in silicides, on a non-metal's site"], "method": "Plane-wave PAW DFT in our DFT code, in a neutral periodic cell of the ideal crystal, of fixed size, at 0 K, with no zero-point energy or spin–orbit coupling. The learned potential PET-OMat-S 1.0 proposed starting structures, and gives none of the values. r²SCAN relaxed them with quicker settings: a 2×2×2 k-mesh, a smearing of 0.2 eV, coarser grids, larger cores for a host's late metals, and plane waves that fade out around 390 eV. r²SCAN's energies are single points at those structures, on a 6×6×5 mesh (interpolated from a coarser one) with that cutoff at 390 eV and a search for lower electronic and magnetic states, and are extrapolated from a smearing of 0.1 eV to none. PBEsol, RPBE and optB86b-vdW gave single points on the coarse mesh, with spin only where r²SCAN has moments and with those structures stretched to each one's own lattice, and take r²SCAN's correction for the mesh.", "search": "The potential found 26 forms and tried 76 paths between them. r²SCAN then made 18 relaxations, screened the saddles that could matter by single points, and made 12 climbing-image elastic bands, from bent starts. No saddle's vibrations were calculated. The search allows one vacancy, within 5.5 Å of the guest, and at most one host atom on a wrong site, so it leaves out clusters of vacancies. This is diffusion through the perfect lattice, while in a real film grain boundaries are often much faster.", "definitions": "The migration barrier is the highest saddle of the lowest path found on which the guest can travel without end, over the defect's lowest form. The pair has to travel as a whole, so the vacancy must also get round the guest, or leave it and come back. A binding energy is positive where the two attract. The activation energies are the highest saddle over the lone guest on its site, with and without the cost of making the vacancy, and hold at low temperature while few guests are paired. But where a vacancy costs less than the binding energy, most guests on these sites are paired in equilibrium, so the one with equilibrium vacancies counts from the pair, and equals the migration barrier. Clusters aren't allowed for. A guest that prefers another sort of site has to pay that difference too. A removed host atom goes to a reservoir at either of two limits. Each is where the host meets that pure element (hexagonal close-packed Ti; diamond-cubic Si) or, if that comes first, where the other element's vacancies cost nothing. Each method has its own limits, which are named as in r²SCAN. These are outer bounds, which ignore antisites, the host's other compounds and any that the guest would form. A relaxation volume is by how much the defect would swell the crystal at a fixed shape (which the bulk modulus also assumes), and directions are on the conventional cell's three axes.", "known_errors": "Against measurements, the main method's activation energies with equilibrium vacancies, taken at a pure element's chemical potential or midway between the two and not at these records' narrower limits, were 51% off on average (2.25 eV, and at worst 101% too high, for Mo in MoSi₂) for 10 cases in TiC, ZrC, NbC, NiAl, MoSi₂, TiSi₂, CoSi₂ and TiN, and 9 were too high. That misses our mark for the values. The other functionals erred alike. The cell's size and the search's limits explain a part. The rest, which wasn't tested, is probably that real samples are off stoichiometry, and diffuse by clusters of defects or along boundaries. So diffusion in a real film may be many decades faster. The barrier wasn't checked apart from the other terms. In tests, a final mesh 1.6 times as dense moved 9 barriers by 0.01 eV on average (0.4% of their size, and 0.03 eV at most), and 21 vacancies' formation energies by 0.03 eV on average (1.4% of their size, and 0.13 eV at most). Cells of twice the size moved 14 barriers by 0.09 eV on average (3.0% of their size, and 0.39 eV at most), and 12 vacancies' formation energies by 0.07 eV on average (2.3% of their size, and 0.29 eV at most). VASP in our DFT code's place moved 7 barriers by 0.01 eV on average (0.3% of their size, and 0.02 eV at most), and 4 vacancies' formation energies by 0.01 eV on average (0.3% of their size, and 0.02 eV at most). The search can miss a lower path or form. Of 53 routes that a test searched again, twice as hard and with other potentials, 4 ended with a saddle or a resting form over 0.1 eV lower, and 2 with one that much higher, by up to 23% of the barrier. Binding energies are less sure in proportion. The denser mesh moved 7 of them by 0.03 eV on average (9% of their size, and 0.06 eV at most), and the larger cells moved 10 by 0.04 eV (10%, and 0.14 eV at most).", "host": {"name": "TiSi₂", "structure": "the C54 phase", "space_group": "Fddd (70)", "r²SCAN lattice constants, Å": [4.779, 8.227, 8.523], "r²SCAN bulk modulus, GPa": 151, "supercell": "96 sites, at least 11.85 Å from their images", "formation energy, eV per atom": {"r²SCAN": -0.53, "PBEsol": -0.67, "RPBE": -0.52, "optB86b-vdW": -0.55}, "r²SCAN mean Bader charges, e": {"Ti": 1.25, "Si": -0.62}, "r²SCAN chemical potentials, in eV from the pure elements'": {"Ti-rich": {"Ti": 0.0, "Si": -0.79}, "Si-rich": {"Ti": -1.59, "Si": 0.0}}}, "values": {"migration barrier, eV": {"r²SCAN": 0.86, "PBEsol": 0.89, "RPBE": 0.84, "optB86b-vdW": 0.81}, "vacancy's formation energy, eV": {"against pure Si": {"r²SCAN": 2.46, "PBEsol": 2.91, "RPBE": 2.34, "optB86b-vdW": 2.54}, "Ti-rich": {"r²SCAN": 1.67, "PBEsol": 1.91, "RPBE": 1.56, "optB86b-vdW": 1.72}, "Si-rich": {"r²SCAN": 2.46, "PBEsol": 2.91, "RPBE": 2.34, "optB86b-vdW": 2.54}}, "activation energy with equilibrium vacancies, eV": {"Ti-rich": {"r²SCAN": 2.33, "PBEsol": 2.61, "RPBE": 2.2, "optB86b-vdW": 2.34}, "Si-rich": {"r²SCAN": 3.12, "PBEsol": 3.61, "RPBE": 2.98, "optB86b-vdW": 3.17}}, "binding energy of the lowest pair, eV": {"r²SCAN": 0.21, "PBEsol": 0.19, "RPBE": 0.2, "optB86b-vdW": 0.18}, "activation energy at a fixed concentration of vacancies, eV": {"r²SCAN": 0.66, "PBEsol": 0.7, "RPBE": 0.64, "optB86b-vdW": 0.63}, "r²SCAN binding energy of a pair 4.89 Å apart, partly with the quicker settings, eV": 0.0, "the path's highest hop that moves the guest": {"in which": "the guest moves 2.75 Å", "its top over the lowest pair, eV": {"r²SCAN": 0.82, "PBEsol": 0.83, "RPBE": 0.8, "optB86b-vdW": 0.76}}, "directions": "That barrier is for travel within the (0 0 1) plane or any equivalent. A vacancy that goes further than 5.5 Å from the guest wasn't tried, and might open more directions at that barrier.", "migration barrier in all three dimensions (an upper bound), eV": {"r²SCAN": 0.91, "PBEsol": 0.92, "RPBE": 0.85, "optB86b-vdW": 0.81}, "agreement": "r²SCAN, PBEsol, RPBE and optB86b-vdW put the migration barrier from 0.81 to 0.89 eV, a spread of 9% of r²SCAN's value."}, "rates": {"about": "Each is log₁₀ of a rate in s⁻¹, as ν exp(−E/kT) with that functional's energy. ν is 3.8 THz, the frequency in a sine-shaped well of the limiting hop's r²SCAN height, length and mass. That leaves out the entropy and the number of equivalent hops, which can add two or more decades, and an error of 0.1 eV is 0.75 decades at 400 °C.", "one pair's passages over the highest saddle": {"100 °C": {"r²SCAN": 0.9, "PBEsol": 0.5, "RPBE": 1.3, "optB86b-vdW": 1.6}, "400 °C": {"r²SCAN": 6.1, "PBEsol": 5.9, "RPBE": 6.3, "optB86b-vdW": 6.5}, "800 °C": {"r²SCAN": 8.5, "PBEsol": 8.4, "RPBE": 8.6, "optB86b-vdW": 8.8}}}, "the lowest form, in r²SCAN": {"form": "The guest is on a site of Si, 0.05 Å from its centre. Empty site: Si (2.5 Å from the guest).", "guest's nearest atoms' distances, Å": {"Si": [2.57, 2.68, 2.7, 2.73, 3.02, 3.13, 3.16, 3.21], "Ti": [2.62, 2.63, 2.76, 2.8, 2.81]}, "guest's Bader charge, e": -0.18, "guest's Bader volume, Å³": 14.9, "guest's moment, μB": 0.0, "relaxation volume, Å³": 3.2, "atoms around the guest (x y z from it, Å)": "Si -1.18 0.64 2.20; Ti -1.24 -0.76 -2.18; Ti 1.23 -0.71 2.21; Si 0.05 2.68 0.05; Si 2.33 -1.35 0.00; Si -2.34 -1.41 0.02; Ti -2.40 1.37 0.04; Ti 0.02 -2.80 0.01; Ti 2.46 1.37 0.06; Si -1.07 1.95 -2.04; Si 1.20 -1.98 -2.11; Si -1.15 -2.02 2.14; Si 1.20 2.04 2.17"}, "the highest saddle, in r²SCAN": {"on a hop in which": "an atom of Si moves 2.71 Å", "that atom's nearest atoms' distances, Å": {"Si": [2.3, 2.39], "Ti": [2.5, 2.52, 2.53, 2.72]}, "guest's nearest atoms' distances, Å": {"Si": [2.53, 2.55, 2.71, 2.74, 3.15, 3.16, 3.17, 3.18], "Ti": [2.61, 2.62, 2.77, 2.8, 2.82]}, "guest's Bader charge, e": -0.33, "guest's Bader volume, Å³": 15.3, "guest's moment, μB": 0.0, "relaxation volume, Å³": 6.3, "atoms around the guest (x y z from it, Å)": "Si 1.18 0.66 -2.13; Si -1.22 0.63 2.15; Ti 1.24 -0.73 2.17; Ti -1.25 -0.71 -2.19; Si -0.04 2.71 -0.01; Si -2.37 -1.38 0.00; Ti 2.36 1.45 0.00; Ti -2.44 1.37 0.01; Ti -0.05 -2.82 -0.01; Si 1.13 2.05 2.12; Si -1.20 -2.02 2.11; Si 1.10 -2.04 -2.17; Si -1.20 2.05 -2.11"}, "path": {"about": "Energies here are r²SCAN's with the quicker settings, over form A, which is the lowest with the final ones. These hops can be repeated without end, and each round advances the guest by 2.39 Å along [1 0 0] on average.", "forms": {"A": {"energy, eV": 0.0, "form": "The guest is on a site of Si, 0.05 Å from its centre. Empty site: Si (2.5 Å from the guest)."}, "B": {"energy, eV": 0.16, "form": "The guest is on a site of Si, 0.28 Å from its centre. Empty site: Si (2.4 Å from the guest)."}, "C": {"energy, eV": 0.23, "form": "The guest is on a site of Si, 0.02 Å from its centre. Empty site: Si (4.8 Å from the guest)."}, "D": {"energy, eV": 0.21, "form": "The guest is on a site of Si, 0.03 Å from its centre. Empty site: Si (5.5 Å from the guest)."}, "E": {"energy, eV": 0.25, "form": "The guest is on a site of Si, 0.02 Å from its centre. Empty site: Si (4.8 Å from the guest)."}, "F": {"energy, eV": 0.44, "form": "The guest is on a site of Si, 0.02 Å from its centre. Empty site: Si (2.8 Å from the guest)."}}, "hops": [{"from": "B", "to": "C", "in which": "an atom of Si moves 2.66 Å", "top, eV": 0.57}, {"from": "C", "to": "D", "in which": "an atom of Si moves 2.67 Å", "top, eV": 0.61}, {"from": "D", "to": "E", "in which": "an atom of Si moves 2.58 Å", "top, eV": 0.51}, {"from": "E", "to": "F", "in which": "an atom of Si moves 2.71 Å", "top, eV": 0.86}, {"from": "F", "to": "F", "in which": "the guest moves 2.75 Å", "top, eV": 0.82}, {"from": "F", "to": "E", "in which": "an atom of Si moves 2.71 Å", "top, eV": 0.86}, {"from": "E", "to": "D", "in which": "an atom of Si moves 2.58 Å", "top, eV": 0.51}, {"from": "D", "to": "C", "in which": "an atom of Si moves 2.67 Å", "top, eV": 0.61}, {"from": "C", "to": "B", "in which": "an atom of Si moves 2.66 Å", "top, eV": 0.57}]}, "run_times": ["r²SCAN relaxation of the perfect supercell, in our DFT code (96 atoms): 31 s on 16 vCPUs (AMD EPYC).", "r²SCAN single points at the full cutoff, on the fine mesh with a search for lower electronic states, and on the coarse mesh, in our DFT code, 8 runs (95 to 96 atoms): 264 to 463 s each on 16 vCPUs (AMD EPYC).", "single points in PBEsol, RPBE, optB86b-vdW, in our DFT code, 4 runs (95 to 96 atoms): 45 to 301 s each on 8 vCPUs (AMD EPYC).", "relaxations of a reference crystal or molecule in each functional, in our DFT code, 8 runs (2 to 8 atoms): 5 to 85 s each on 8 vCPUs (AMD EPYC).", "a search for forms and paths with the learned potential PET-OMat-S 1.0, which only proposes structures (95 atoms): 220 s on 8 vCPUs (Intel Xeon).", "a stretch of the search for the lowest path, which is many r²SCAN relaxations and elastic bands, in our DFT code (95 atoms): 2,655 s on 16 vCPUs (AMD EPYC).", "a search for single sites' forms with the learned potential PET-OMat-S 1.0, which only proposes structures, 2 runs (95 to 96 atoms): 48 to 204 s each on 4 vCPUs (AMD EPYC).", "r²SCAN relaxations of one site, in our DFT code, 2 runs (95 to 96 atoms): 47 to 213 s each on 8 vCPUs (AMD EPYC)."]}